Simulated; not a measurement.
{"material": "amorphous In₄₃Sn₃₂Al₂₅ oxide", "nominal_atomic_percent": {"Al": 9.4, "In": 16.17, "O": 62.41, "Sn": 12.03}, "how_its_cells_were_made": "The learned potential PET-MAD-S 1.6 cooled 6 melts of about 102 atoms (starting temperature 3700 K) at 80 to 82 K/ps, with its pressure corrected to DFT's, to 45% of their starting temperature, and then to 300 K in a few ps. VASP, in r²SCAN+rVV10 without spin, then relaxed each glass's atoms and volume at 0 K. Springs kept the hot anions from pairing. So fast a quench leaves more disorder than a real glass has, and the composition may really crystallise or unmix.", "cell": "Number 6 of 6. One cell's values scatter about the glass's.", "atoms_in_the_cell": {"Al": 9, "In": 17, "O": 63, "Sn": 12}, "structure": {"method": "A learned potential's quench, last relaxed in r²SCAN+rVV10 by our DFT code.", "cubic_cell_side_angstrom": 10.869, "positions_angstrom": {"Al": [[5.22, 9.77, 2.32], [9.26, 9.16, 8.3], [1.05, 10.04, 6.64], [2.74, 1.12, 2.33], [1.12, 5.09, 0.5], [2.96, 4.38, 8.91], [1.08, 6.99, 3.11], [6.6, 1.7, 0.1], [2.79, 9.38, 4.04]], "In": [[5.79, 3.5, 8.36], [10.25, 7.08, 6.09], [3.6, 1.15, 9.89], [8.39, 1.04, 8.24], [3.36, 7.8, 1.14], [6.88, 8.43, 6.12], [1.85, 3.81, 3.96], [4.47, 4.14, 0.83], [1.72, 7.79, 8.74], [8.05, 6.5, 8.74], [10.46, 4.43, 8.88], [6.55, 5.03, 5.65], [4.22, 10.02, 6.89], [2.04, 2.22, 7.1], [0.0, 0.8, 4.55], [8.58, 7.87, 3.22], [8.54, 10.77, 1.55]], "O": [[7.02, 2.21, 9.34], [9.04, 3.79, 2.22], [9.25, 8.01, 9.66], [3.53, 2.55, 3.09], [7.52, 1.74, 1.57], [10.2, 1.02, 0.68], [4.92, 4.86, 9.73], [6.88, 10.07, 2.79], [8.5, 9.27, 4.86], [5.96, 10.22, 5.64], [1.73, 1.16, 9.0], [9.89, 10.68, 9.11], [9.6, 5.19, 6.94], [8.52, 7.71, 7.18], [3.02, 3.59, 5.63], [0.13, 2.99, 4.96], [10.42, 7.16, 4.02], [4.18, 5.92, 1.82], [9.11, 0.87, 3.47], [3.56, 0.98, 6.01], [9.58, 8.97, 1.65], [1.32, 10.01, 4.85], [10.63, 8.98, 7.17], [4.74, 8.22, 2.98], [2.33, 9.56, 7.75], [4.85, 10.76, 8.82], [1.98, 5.94, 4.21], [5.84, 3.16, 6.34], [3.42, 8.51, 5.44], [9.76, 6.27, 1.37], [1.44, 3.98, 8.08], [4.74, 6.09, 5.14], [6.22, 1.67, 4.01], [7.15, 10.84, 10.75], [3.44, 7.5, 9.91], [3.49, 5.77, 7.75], [2.3, 0.7, 0.67], [4.85, 9.45, 0.6], [7.58, 9.9, 8.19], [2.61, 4.44, 10.66], [3.71, 10.63, 3.04], [7.2, 6.66, 2.05], [9.55, 2.76, 8.0], [8.46, 1.3, 6.09], [1.33, 6.7, 1.33], [1.06, 4.2, 2.13], [5.78, 4.34, 3.66], [1.31, 6.88, 6.86], [0.53, 0.85, 6.58], [6.48, 7.51, 9.9], [10.84, 3.77, 10.83], [1.02, 9.06, 10.45], [2.06, 8.44, 2.79], [4.89, 2.08, 0.38], [8.13, 3.92, 4.75], [6.59, 4.04, 1.15], [0.54, 6.25, 9.83], [8.5, 4.92, 9.89], [5.31, 8.26, 7.62], [3.78, 2.82, 8.5], [7.12, 6.88, 4.66], [1.06, 1.56, 2.87], [6.45, 5.55, 7.7]], "Sn": [[8.17, 5.22, 0.96], [7.27, 3.1, 3.0], [4.55, 2.4, 4.96], [10.52, 7.74, 0.3], [7.51, 0.16, 4.62], [4.95, 6.67, 8.83], [0.63, 0.18, 10.27], [10.65, 2.71, 1.65], [9.41, 3.26, 6.09], [5.52, 6.4, 3.24], [3.0, 6.54, 5.86], [6.11, 9.51, 9.71]]}}, "density": {"method": "The volume that VASP's r²SCAN+rVV10 gave after the learned potential's quench.", "known_error": "It was 4% from the measured density (root mean square) in 45 oxide glasses and dense films.", "g_per_cm3": 5.98}, "thermal_conductivity": {"method": "Calculated by the harmonic theory of Allen and Feldman, in r²SCAN+rVV10 without spin, by our plane-wave PAW DFT code. That relaxed the cell's atoms again at its volume, to 0.003 eV/Å, and found its force constants by perturbation theory, at 500 eV and Γ. They were interpolated to 4×4×4 wavevectors, with the long-ranged forces of the Born charges. A mode's diffusivity sums its couplings to the others by the heat flux, and we gave that sum's delta function a Gaussian's standard deviation of 1.1 meV, which is four spacings of the lower half of the modes. The modes have Bose–Einstein statistics, and the structure is frozen at every temperature. Anharmonicity, the long free paths of sound waves, any electrons' heat and a film's interfaces are left out.", "known_error": "It usually reads low, and it failed its check on films. For about 55 bulk oxide glasses at room temperature, it gave a median 0.8 of the measured value, and 0.65 to 1.1 for eight in ten. About a quarter of those were measured as diffusivities, which we multiplied by our own heat capacities. For 19 oxide and nitride films the median was 0.8 too, but that range was 0.5 to 1.6, and it predicted the changes between one laboratory's films no better than assuming none. In–Zn and In–Ga–Zn oxides read 0.45 to 0.75, and no oxide of Hf or Zr could be checked. Other temperatures are nearly unchecked, and the cold values can be much lower still, as Si₃N₄'s was at 100 K.", "at_300_k_w_per_m_k": 0.787, "along_x_y_and_z_at_300_k_w_per_m_k": [0.766, 0.759, 0.836], "by_temperature_w_per_m_k": {"100 K": 0.427, "150 K": 0.566, "200 K": 0.665, "250 K": 0.736, "300 K": 0.787, "400 K": 0.851, "500 K": 0.887, "600 K": 0.908}}, "dielectric_response": {"method": "Perturbation theory in r²SCAN+rVV10 by our DFT code, on a shifted 2×2×2 mesh, with the ions' part from the harmonic modes at Γ. One soft mode can dominate that part in a cell.", "known_error": "These weren't themselves checked against measurements. In 356 oxide cells both constants were a median 2% above those of a method in VASP, whose static constant erred by about 25% against measured oxides. That one was 1.6 to 1.8 times too high for five of nine films with much La or Zr, and only 0.4 to 0.6 of the four highest measured constants, those of Nb₂O₅, SrTa₂O₆, LaLuO₃ and a bismuth borate.", "electronic_dielectric_constant": 3.95, "static_dielectric_constant": 14.8, "mean_born_charges_e": {"Al": 2.84, "In": 3.28, "O": -2.05, "Sn": 3.97}}, "run_times": ["r²SCAN+rVV10 relaxation, perturbation theory with a field and Allen–Feldman sums in our DFT code (101 atoms): 639 s on 16 vCPUs (AMD EPYC)."]}